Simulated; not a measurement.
{"formula": "LiPbBiF8", "space_group": "I-4", "property": "effective masses", "method": {"name": "r²SCAN without spin–orbit coupling or phonons, as the bare bands' conductivity masses, averaged over each edge's carriers at 300 K", "program": "The DFT code and BoltzTraP2 26.3.1"}, "notes": ["A carrier's mass is the harmonic mean over directions.", "The distance to the next band is the least at one k-point, among the states within 0.1 eV of the edge.", "A density-of-states mass gives the effective density of states at 300 K, and can lie under the conductivity mass where a band isn't parabolic.", "Spin–orbit coupling on its heavy atoms can change the masses markedly.", "Coordinates of k are in the reciprocal axes of the conventional cell.", "The remaining notes are on the crystal's structure and ground state.", "The gap of a halide in r²SCAN is typically 25 to 35% too narrow, by our tests."], "caution": "Some of these results are doubtful; see the notes after them.", "values": {"electron_mass_mₑ": 7.2, "electron_masses_by_direction_mₑ": {"in the ab plane": 8.0, "along c": 6.0}, "electron_density_of_states_mass_mₑ": 5.5, "effective_density_of_conduction_states_at_300_K_per_cm3": 3.2e+20, "conduction_bottom_at": "zone-boundary point k = (0, 0, 1)", "distance_to_the_next_conduction_band_eV": 3.5, "hole_mass_mₑ": 3.7, "hole_masses_by_direction_mₑ": {"in the ab plane": 9.2, "along c": 1.7}, "hole_density_of_states_mass_mₑ": 4.5, "effective_density_of_valence_states_at_300_K_per_cm3": 2.4e+20, "valence_top_at": "zone-boundary point k = (0, 0, 1)", "distance_to_the_next_valence_band_eV": 1.11}, "structure": {"cell": {"a": 5.313, "c": 10.589}, "sites": [["Li", "2a", 0, 0, 0], ["Pb", "2c", 0, 0.5, 0.25], ["Bi", "2b", 0, 0, 0.5], ["F", "8g", 0.1453, 0.2882, 0.0781], ["F", "8g", 0.1856, 0.8053, 0.6788]], "relaxed_in": "r²SCAN", "starting_structure": "a calculated one, made by putting other elements into a structure from the Materials Project or the Crystallography Open Database and relaxing it with the learned potential PET-OMat"}, "ground_state": {"method": "r²SCAN", "program": "dft", "energy_above_hull_meV_per_atom": 23, "magnetic_order": "none"}, "notes_on_the_results": {"on_the_method": {"known_error": "We have no test on bands as narrow as its electrons' and holes', whose masses depend strongly on the functional, and whose real carriers often hop as small polarons."}}, "run_times": {"this_property": ["r²SCAN single point with band energies, 2 runs (11 atoms, 75 k-points): 12 s (bands at 67 k-points) and 25 s (bands at 73 k-points) on 4 vCPUs (Intel Xeon).", "r²SCAN single point with band energies, 3 runs (11 atoms, 75 k-points): from 15 s (bands at 248 k-points) to 24 s (bands at 320 k-points) on 16 vCPUs (Intel Xeon), summing to 59 s.", "BoltzTraP2, band interpolation and Boltzmann transport (11 atoms, 2 bands, 364 irreducible k-points): 5 s on 4 vCPUs (AMD EPYC).", "Together these used 19 vCPU-minutes."]}}